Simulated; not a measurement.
{"formula": "YbAgBi", "space_group": "P6_3mc", "property": "band gap", "method": {"name": "HSE06, without phonons or spin–orbit coupling, but for the values that name the coupling", "program": "dft", "known_error": "In our tests HSE06 closed several narrow gaps, of up to 0.3 eV, and an optical one of 0.75 eV. A zero can also be false where the real crystal has a lower symmetry."}, "notes": ["The remaining notes are on the crystal's structure and ground state.", "r²SCAN binds trivalent Yb too weakly, by about 0.6 eV for each Yb atom beyond its usual error, and divalent YbCl₂ by 0.4, in our tests against measurement."], "caution": "The crystal's structure or ground state is in some doubt; see the notes after the results.", "values": {"band_gap_eV": 0.0, "band_gap_with_spin_orbit_eV": 0.0}, "structure": {"cell": {"a": 4.817, "c": 7.593}, "sites": [["Yb", "2a", 0, 0, 0], ["Ag", "2b", "1/3", "2/3", 0.1827], ["Bi", "2b", "1/3", "2/3", 0.7793]], "relaxed_in": "r²SCAN+rVV10", "starting_structure": "a calculated one from the Materials Project"}, "ground_state": {"method": "r²SCAN+rVV10", "program": "dft", "energy_above_hull_meV_per_atom": 16, "band_gap_eV": 0.0, "band_gap_with_spin_orbit_eV": 0.0, "magnetic_order": "none"}, "notes_on_the_results": {"notes": ["The valence and conduction bands overlap, by at least 0.15 eV.", "When HSE06 is made self-consistent with spin–orbit coupling, any gap is still under 0.05 eV.", "The remaining notes are on the crystal's structure and ground state.", "Learned potentials relaxed some other structures of this formula and put them higher, and DFT didn't calculate them, so one may still be lower.", "r²SCAN puts ytterbium's filled 4f states too high, which often closes a gap. In that functional the crystal's electrons nearly fill whole bands, so the real one may well be a semiconductor.", "Spin–orbit coupling takes the ground state's density of states at the Fermi level from 0.18 to 1.06 per eV per atom. So large a change may come from a sharp peak, and is then unreliable."]}, "run_times": {"this_property": ["HSE06 single point with band energies (6 atoms, 144 k-points, bands at 3 k-points): 70 s on 16 vCPUs (AMD EPYC).", "HSE06+SOC single point (6 atoms, 144 k-points): 6.5 min on 16 vCPUs (AMD EPYC).", "Together these used 2.1 vCPU-hours."]}}